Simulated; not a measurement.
{"material": "amorphous Ge₁₈Nb₁₁La₇Te₆₄ oxide", "family": "optical oxide films and glasses", "design": {"base": "Te", "second": "La", "second_percent": 7, "third": "Ge", "third_percent": 18, "fourth": "Nb", "fourth_percent": 11}, "nominal_atomic_percent": {"Ge": 5.96, "La": 2.32, "Nb": 3.64, "O": 66.89, "Te": 21.19}, "method": "One cell of this glass, which learned potentials quenched from the melt and DFT then relaxed. One cell's values scatter about the glass's. Springs kept the hot anions from pairing. So fast a quench leaves more disorder than a real glass has, and the composition may really crystallise or unmix. VASP then calculated the cells in r²SCAN+rVV10 at one k-point, without spin. A cell counts as relaxed if no force is over 0.15 eV/Å. A learned potential proposes how the ions follow a strain or a field, and directions in which it slides are pinned. That can leave one cell's modulus a fifth too high. The moduli are Voigt's averages, an upper bound. Neighbours are counted within 1.32 times the cation's usual distance to its three nearest anions, and their means are over the cations. The mean bond length averages each kind of bond's median. The formation energy is from the elements' crystals and molecules, whose runs had their own cutoff and k-meshes, with no correction. The electrons' responses are plain r²SCAN's. The spectrum is of independent electrons on a finer mesh, with the empty bands raised by HSE06's shift. Tauc's line is fitted where α is 30,000 to 200,000 per cm, and no gap is given where it ends well below the cells' lowest transitions. The index is at 633 nm, from ε∞ in a finite field, with that spectrum's dispersion.", "check_against_measurements": {"summary": "Against measurements on dense films and bulk glasses of oxides and oxynitrides, this method's mean error, and its root-mean-square error in a change, were: density 1% low and 5% (45 cases); Young's modulus 18% low and 21% (29 cases); index 1% high and 3% (34 cases); dielectric constant κ 3% low and 37% (76 cases); Tauc gap 13% low and 23% (31 cases, and 1 with no value). Over amorphous materials of all sorts, they were 1% high and 2% for 50 bond lengths, and 1% high and 13% for 53 coordination numbers. No formation energy or thermal conductivity was compared.", "properties": {"density": {"bar": "met", "least_change_taken_as_resolved": "12%"}, "Young's modulus": {"bar": "missed, with an error in a change of 21% (23% among films), against a bar of 11% and 64% for predicting no change", "least_change_taken_as_resolved": "26%"}, "refractive index": {"bar": "missed, with an error in a change of 4.1% among films, against a bar of 3.5% and 19% for predicting no change", "least_change_taken_as_resolved": "7%"}, "dielectric constant κ": {"bar": "missed, with an error in a change of 37% (45% among films), against a bar of 15% and 90% for predicting no change", "least_change_taken_as_resolved": "57%"}, "Tauc gap": {"bar": "missed, with an error in a change of 23%, against a bar of 9% and 39% for predicting no change", "least_change_taken_as_resolved": "26%"}, "mean bond length": {"bar": "missed, with an error in a change of 2.7% among films, against a bar of 2% and 22% for predicting no change", "least_change_taken_as_resolved": "4%"}, "mean coordination number": {"bar": "missed, with an error in a change of 13% (15% among films), against a bar of 10% and 69% for predicting no change", "least_change_taken_as_resolved": "17%"}}}, "atoms_in_the_cell": {"Ge": 6, "La": 2, "Nb": 4, "O": 67, "Te": 21}, "density_g_per_cm3": 5.275, "youngs_modulus_gpa": 57.704, "mean_coordination": 4.697, "mean_bond_length_angstrom": 2.005, "formation_energy_ev_per_atom": -1.604, "static_dielectric_constant": 19.755, "refractive_index": 2.107, "tauc_gap_ev": 3.841, "bulk_modulus_gpa": 36.572, "shear_modulus_gpa": 23.324, "electronic_dielectric_constant": 4.21, "hse06_gap_between_levels_at_gamma_ev": 3.939, "failures": [], "structure_from_the_learned_potential": {"cubic_cell_side_angstrom": 11.402, "positions_angstrom": {"Ge": [[3.705, 5.21, 8.403], [7.767, 4.061, 10.69], [2.624, 4.445, 3.238], [0.548, 1.247, 0.069], [1.14, 10.773, 4.675], [1.177, 6.106, 10.02]], "La": [[11.077, 4.559, 1.661], [3.32, 9.262, 7.449]], "Nb": [[9.872, 0.05, 6.748], [3.631, 1.307, 4.911], [8.624, 9.086, 8.661], [8.178, 4.911, 4.44]], "O": [[1.825, 6.004, 2.293], [10.865, 6.1, 9.712], [11.191, 0.368, 10.186], [7.046, 7.61, 2.509], [1.912, 3.41, 1.918], [2.971, 1.058, 3.16], [2.979, 5.784, 4.502], [10.094, 8.821, 10.176], [8.033, 0.923, 2.435], [2.232, 1.894, 6.152], [1.764, 2.286, 10.691], [6.686, 8.406, 8.946], [10.377, 10.18, 8.247], [7.914, 10.239, 10.139], [1.465, 4.829, 11.244], [8.877, 7.356, 8.242], [6.996, 5.717, 9.914], [10.948, 2.117, 1.163], [1.682, 7.59, 10.775], [8.296, 3.462, 3.048], [3.833, 4.406, 9.969], [6.606, 4.335, 0.784], [5.138, 0.146, 4.494], [0.828, 4.227, 4.021], [8.149, 2.491, 0.378], [3.154, 4.372, 6.889], [4.565, 6.842, 8.465], [1.659, 10.016, 3.149], [1.483, 10.782, 8.05], [5.415, 9.529, 6.41], [9.255, 0.555, 5.025], [1.879, 8.17, 5.83], [6.302, 0.961, 8.293], [1.564, 11.365, 0.792], [8.847, 3.568, 9.236], [2.774, 8.899, 1.248], [2.042, 5.852, 8.568], [0.482, 0.928, 4.18], [9.455, 5.769, 2.896], [7.172, 4.316, 5.787], [6.538, 2.961, 9.726], [8.838, 1.146, 7.868], [4.541, 0.883, 10.583], [5.421, 4.576, 7.741], [9.179, 4.928, 0.065], [3.503, 3.259, 4.313], [10.764, 6.942, 0.953], [9.843, 4.126, 5.256], [5.034, 2.344, 6.021], [4.415, 7.403, 2.894], [10.207, 11.057, 2.375], [6.422, 5.276, 3.461], [0.921, 8.34, 8.228], [3.491, 9.389, 9.88], [2.711, 10.928, 5.444], [8.153, 9.641, 1.566], [0.311, 5.912, 6.471], [11.249, 10.097, 5.634], [3.686, 0.476, 7.9], [8.548, 6.789, 4.961], [6.634, 0.131, 0.489], [5.509, 9.121, 0.322], [7.286, 9.715, 4.261], [4.14, 4.705, 2.124], [11.263, 7.495, 4.239], [8.387, 9.968, 6.941], [11.331, 1.184, 7.007]], "Te": [[9.53, 7.571, 3.459], [1.725, 1.265, 7.883], [2.52, 7.333, 3.473], [10.156, 1.244, 3.37], [2.953, 3.55, 0.181], [9.555, 6.836, 10.947], [6.537, 10.8, 5.678], [4.71, 1.811, 8.966], [0.38, 9.775, 9.565], [3.554, 8.034, 11.151], [5.964, 10.477, 10.396], [0.253, 4.162, 5.827], [6.582, 6.566, 8.272], [6.991, 2.677, 1.881], [0.095, 7.906, 6.381], [8.645, 11.367, 0.824], [5.574, 6.023, 1.948], [4.797, 4.236, 5.821], [2.928, 10.848, 1.953], [7.617, 2.648, 8.082], [6.464, 9.375, 2.465]]}}, "structure_relaxed_by_dft": {"cubic_cell_side_angstrom": 11.504, "positions_angstrom": {"Ge": [[3.789, 5.23, 8.49], [7.852, 4.059, 10.767], [2.644, 4.467, 3.282], [0.607, 1.275, 0.075], [1.096, 10.879, 4.734], [1.252, 6.174, 10.117]], "La": [[11.212, 4.546, 1.647], [3.318, 9.388, 7.504]], "Nb": [[9.931, 0.008, 6.812], [3.593, 1.357, 5.016], [8.753, 9.142, 8.766], [8.221, 4.972, 4.438]], "O": [[1.844, 6.035, 2.313], [11.03, 6.138, 9.827], [11.393, 0.379, 10.27], [7.003, 7.735, 2.47], [1.961, 3.448, 1.921], [2.953, 1.058, 3.272], [2.962, 5.848, 4.538], [10.201, 8.899, 10.251], [8.085, 0.963, 2.441], [2.214, 1.959, 6.273], [1.894, 2.281, 10.83], [6.833, 8.394, 9.087], [10.492, 10.297, 8.352], [7.978, 10.316, 10.209], [1.515, 4.855, 11.318], [9.019, 7.424, 8.296], [7.13, 5.717, 9.982], [11.065, 2.201, 1.081], [1.721, 7.651, 10.916], [8.301, 3.496, 3.063], [3.859, 4.349, 10.024], [6.702, 4.373, 0.765], [5.1, 0.139, 4.639], [0.83, 4.264, 4.043], [8.219, 2.498, 0.39], [3.199, 4.479, 6.936], [4.709, 6.83, 8.621], [1.668, 10.106, 3.221], [1.519, 10.867, 8.181], [5.44, 9.635, 6.529], [9.335, 0.554, 5.062], [1.881, 8.245, 5.892], [6.351, 1.003, 8.286], [1.565, 0.028, 0.926], [8.938, 3.519, 9.33], [2.791, 9.084, 1.199], [2.154, 5.97, 8.674], [0.43, 0.937, 4.225], [9.585, 5.751, 2.89], [7.231, 4.367, 5.788], [6.617, 2.958, 9.784], [8.907, 1.17, 7.87], [4.635, 0.88, 10.6], [5.475, 4.546, 7.781], [9.292, 4.945, 0.018], [3.485, 3.287, 4.388], [10.828, 6.968, 0.959], [9.926, 4.187, 5.265], [5.031, 2.384, 6.077], [4.395, 7.463, 2.914], [10.276, 11.219, 2.401], [6.498, 5.411, 3.473], [0.892, 8.417, 8.288], [3.511, 9.423, 9.895], [2.635, 11.082, 5.564], [8.181, 9.798, 1.646], [0.33, 5.963, 6.505], [11.308, 10.15, 5.672], [3.69, 0.503, 7.945], [8.674, 6.844, 4.913], [6.72, 0.145, 0.451], [5.524, 9.286, 0.284], [7.205, 9.777, 4.314], [4.202, 4.755, 2.231], [11.382, 7.504, 4.23], [8.519, 10.053, 7.046], [11.456, 1.077, 7.071]], "Te": [[9.694, 7.558, 3.41], [1.701, 1.251, 7.97], [2.495, 7.359, 3.5], [10.205, 1.255, 3.45], [2.996, 3.606, 0.186], [9.676, 6.824, 11.018], [6.519, 10.896, 5.73], [4.757, 1.813, 8.991], [0.377, 9.87, 9.654], [3.581, 8.169, 11.253], [6.053, 10.59, 10.462], [0.213, 4.222, 5.832], [6.688, 6.61, 8.379], [7.036, 2.74, 1.853], [0.119, 7.959, 6.462], [8.701, 11.5, 0.873], [5.572, 6.116, 2.0], [4.841, 4.275, 5.904], [2.923, 10.96, 2.05], [7.69, 2.668, 8.147], [6.477, 9.505, 2.48]]}}, "run_times": ["melt and quench on the learned potential PET-MAD-S 1.6 (with VASP's single points, to correct its pressure), 6 runs (99 to 102 atoms): 4,005 to 7,535 s each on 4 vCPUs (Intel Xeon).", "r²SCAN+rVV10 relaxation in VASP, 6 runs (99 to 102 atoms): 1,220 to 4,174 s each on 16 vCPUs (AMD EPYC, Intel Xeon).", "r²SCAN response to a field in VASP, 4 runs (99 to 100 atoms): 1,862 to 4,398 s each on 16 vCPUs (AMD EPYC, Intel Xeon).", "r²SCAN+rVV10 force constants in VASP, 4 runs (99 to 100 atoms): 1,294 to 1,734 s each on 16 vCPUs (AMD EPYC).", "r²SCAN+rVV10 elastic constants in VASP, 6 runs (99 to 102 atoms): 1,435 to 2,657 s each on 16 vCPUs (AMD EPYC, Intel Xeon).", "HSE06 levels in VASP, 4 runs (99 to 100 atoms): 318 to 396 s each on 16 vCPUs (AMD EPYC, Intel Xeon).", "r²SCAN optical spectrum in VASP, 4 runs (99 to 100 atoms): 735 to 1,150 s each on 16 vCPUs (Intel Xeon)."]}